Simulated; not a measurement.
{"formula": "Sc3AgN", "space_group": "P4/mbm", "property": "Bader charges", "method": {"name": "r²SCAN, with Bader's analysis of the density", "program": "our DFT code", "known_error": "In our tests on over 100 crystals, our DFT code's and VASP's mean charges of an element differed by 0.01 e in the median, and by about 0.3 e at most, in perchlorates, where our DFT code's match a calculation with all the electrons."}, "notes": ["A Bader charge is not an oxidation state: in a salt it's usually smaller, and in an alloy it also counts how the atoms share the space.", "Our own script averages the atoms' charges, and gives any maximum of the density on a bond between two like atoms of a non-metal or metalloid to those atoms.", "Electrons between the atoms, as in an electride, count as an atom's unless the density has a maximum there."], "caution": "The crystal's structure or ground state is in some doubt; see the notes after the results.", "values": {"mean_charges_e": {"Sc": 1.53, "Ag": -2.54, "N": -2.05}, "mean_basin_volumes_Å3": {"Sc": 11.8, "Ag": 36.0, "N": 14.7}}, "structure": {"cell": {"a": 6.22, "c": 4.457}, "sites": [["Sc", "2a", 0, 0, 0], ["Sc", "4h", 0.2216, 0.7216, 0.5], ["Ag", "2d", 0, 0.5, 0], ["N", "2b", 0, 0, 0.5]], "relaxed_in": "r²SCAN", "starting_structure": "a calculated one from the Alexandria database"}, "ground_state": {"method": "r²SCAN", "program": "our DFT code", "energy_above_hull_meV_per_atom": 23, "magnetic_order": "ferromagnetic", "kind_of_order_is_decided_in_this_method": false}, "notes_on_the_results": {"notes": ["The remaining notes are on the crystal's structure and ground state.", "The crystal lies 23 meV per atom above another structure of this formula, one from OQMD in space group C2/m.", "The magnetic order is undecided, since the lowest states are too close to rank with confidence. DFT often gives a metal weak moments that the real one lacks, so this one's may not be real."]}, "run_times": {"this_property": ["Our DFT code, r²SCAN single point with Bader charges (10 atoms, 504 k-points, spin-polarised): 96 s on 4 vCPUs (Intel Xeon)."]}}